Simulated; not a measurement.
{"formula": "K5US5", "space_group": "C2/m", "property": "relaxed structure and formation energy", "method": {"name": "r²SCAN+rVV10", "program": "dft", "known_error": "On compounds of Pa to Cm in our tests, with or without rVV10, it missed over 50 measured formation enthalpies by 0.07 to 0.08 eV per atom and 147 volumes by 2.2% on average. Its competing phases and elements may have used any of our builds. Put on one zero, their energies agreed within 0.13 meV per atom in nine of ten, but about one magnetic run in fifty ended in another state."}, "notes": ["A learned potential took the relaxation's first steps, and DFT finished it. No distortion of lower symmetry was looked for, except any that an order of spins or orbitals brings, so the crystal may be unstable against one.", "The values with spin–orbit coupling rest on a further run, with no atom moved and the spins started along c. All the others leave it out. With Pa to Cm we haven't tested the coupling's effect on the formation energy against measurement, and it can differ much between functionals and between programs.", "The hull is built from a list of measured and predicted phases of these elements, in the same method. Most of those were relaxed by a learned potential and then loosely by DFT, which in a few left the potential's cell as it was.", "In our tests the cohesive energies of Th to Cm missed by up to 1 eV per atom.", "A label such as K1 counts that element's sites, in the structure's order.", "The formation energy is relative to bcc K, α-U and orthorhombic S₈.", "Our list of phases has no other structure of this formula, so none was compared.", "A partly filled 5f shell has several states in r²SCAN, and a calculation can end in one that is up to 0.1 eV per atom above the lowest, with another gap and another ranking of the magnetic orders.", "The moments on uranium are the spins alone, without the orbital moment, which opposes the spin and is usually as large or larger. The real moments on uranium, and their order, may be quite different, or they may vanish.", "Uranium has no stable isotope, so this crystal is radioactive.", "Its gap is called direct or indirect in the zone of the magnetic cell, which is twice as large as the crystal's primitive cell and folds its bands. r²SCAN puts the filled 5f levels of uranium too high and the empty ones too low, so the real gap may be much wider than r²SCAN's.", "With spin–orbit coupling a gap in r²SCAN+rVV10 is usually too narrow, so it needn't be nearer the real one than the gap without.", "r²SCAN+rVV10 can choose the wrong magnetic order, or give one to a crystal that really has none."], "values": {"formation_energy_eV_per_atom": -1.494, "energy_above_hull_meV_per_atom": 42, "cohesive_energy_eV_per_atom": 3.86, "band_gap_eV": 1.33, "gap_is_direct": true, "least_direct_gap_eV": 1.33, "density_g_per_cm3": 2.93, "volume_Å3_per_atom": 30.61, "magnetic_order": "antiferromagnetic", "kind_of_order_is_decided_in_this_method": true, "net_moment_μB_per_formula_unit": 0.0, "formation_energy_with_spin_orbit_eV_per_atom": -1.501, "band_gap_with_spin_orbit_eV": 1.06, "dimensions_of_bonding": 3, "is_polar": false, "nearest_neighbours_Å": {"U–S": 2.58, "K–S": 2.99}, "neighbours": {"K1": "4 S (2 at 2.99 and 2 at 3.08 Å) [KS₄ square, angles 75 to 105°]", "K2": "5 S at 3.03 to 3.38 Å [distorted KS₅ square pyramid]", "K3": "5 S at 3.00 to 3.23 Å", "U": "6 S (2 at 2.58, 2 at 2.63 and 2 at 2.93 Å) [US₆ octahedron, uneven bonds]", "S1": "2 U at 2.93 Å and 4 K (2 at 3.18 and 2 at 3.19 Å)", "S2 and S3": "1 U at 2.58 to 2.63 Å and 5 K at 2.99 to 3.38 Å"}, "shortest_distances_of_other_pairs_Å": {"K–K": 3.9}, "lowest_mixture_of_other_formulas": [{"formula": "K3US4", "space_group": "P2/c", "share_of_atoms": 0.727, "formation_energy_eV_per_atom": -1.636, "structure_is_from": "Alexandria"}, {"formula": "K2S", "space_group": "Fm-3m", "share_of_atoms": 0.273, "formation_energy_eV_per_atom": -1.27, "structure_is_from": "the Materials Project"}], "energy_above_that_mixture_meV_per_atom": 42}, "structure": {"cell": {"a": 14.337, "b": 5.857, "c": 8.496, "beta": 109.28}, "sites": [["K", "2a", 0, 0, 0], ["K", "4i", 0.3031, 0, 0.1849], ["K", "4i", 0.3251, 0, 0.6546], ["U", "2c", 0, 0, 0.5], ["S", "2d", 0, 0.5, 0.5], ["S", "4i", 0.1324, 0, 0.3549], ["S", "4i", 0.14, 0, 0.7921]], "relaxed_in": "r²SCAN+rVV10", "before_relaxation": {"source": "a calculated one from the Alexandria database", "space_group": "C2/m", "cell": {"a": 14.544, "b": 5.897, "c": 8.619, "beta": 108.76}, "sites": [["K", "2a", 0, 0, 0], ["K", "4i", 0.3054, 0, 0.1867], ["K", "4i", 0.3226, 0, 0.6465], ["U", "2c", 0, 0, 0.5], ["S", "2d", 0, 0.5, 0.5], ["S", "4i", 0.1298, 0, 0.3519], ["S", "4i", 0.138, 0, 0.7864]]}}, "notes_on_the_results": {"notes": ["Through its 6 S, U shares corners with 2 U (U–S–U 180°). That count leaves out K.", "The relaxed crystal is itself among the listed phases, one from Alexandria."]}, "run_times": {"relaxation_and_ground_state": ["The learned potential PET-OMat, first guess at the structure, which DFT may not use (11 atoms): 8 s on 4 vCPUs (AMD EPYC).", "r²SCAN+rVV10 single point, 4 runs (11 atoms, 36 k-points): from 10 s (light settings) to 13 s (spin-polarised, light settings) on 4 vCPUs (Intel Xeon), summing to 48 s.", "r²SCAN+rVV10 single point, 10 runs (spin-polarised): from 6 s (11 atoms, 50 k-points, light settings) to 32 s (22 atoms, 60 k-points) on 16 vCPUs (Intel Xeon), summing to 2.7 min.", "r²SCAN+rVV10 relaxation (11 atoms, 36 k-points, spin-polarised, 7 steps): 98 s on 16 vCPUs (Intel Xeon).", "r²SCAN+rVV10 single point with band energies, 3 runs (22 atoms, spin-polarised): from 32 s (12 k-points, bands at 10 k-points) to 68 s (60 k-points, bands at 38 k-points) on 16 vCPUs, summing to 2.4 min.", "r²SCAN+rVV10+SOC single point with band energies, 2 runs (22 atoms, 12 k-points): 45 s (bands at 10 k-points) and 99 s (with a search for the band edges over many further k-points) on 16 vCPUs (Intel Xeon).", "Together these used 2.5 vCPU-hours."]}}